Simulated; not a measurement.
{"formula": "BaTeSe3", "space_group": "P2_1/c", "property": "band gap", "method": {"name": "HSE06, without phonons or spin–orbit coupling, but for the values that name the coupling", "program": "dft", "known_error": "In our tests HSE06 closed several narrow gaps, of up to 0.3 eV, and an optical one of 0.75 eV. A zero can also be false where the real crystal has a lower symmetry."}, "notes": ["The calculation keeps the crystal's symmetry, so it could miss a gap that needs orbitals or charges to order, or atoms to pair."], "caution": "The crystal's structure or ground state is in some doubt; see the notes after the results.", "values": {"band_gap_eV": 0.0, "band_gap_with_spin_orbit_eV": 0.0}, "structure": {"cell": {"a": 4.718, "b": 15.308, "c": 8.34, "beta": 90.95}, "sites": [["Ba", "4e", 0.2031, 0.1725, 0.0902], ["Te", "4e", 0.2241, 0.5788, 0.8404], ["Se", "4e", 0.2159, 0.1137, 0.4892], ["Se", "4e", 0.2814, 0.7245, 0.6884], ["Se", "4e", 0.346, 0.5055, 0.3846]], "relaxed_in": "r²SCAN+rVV10", "starting_structure": "a calculated one from the Alexandria database"}, "ground_state": {"method": "r²SCAN+rVV10", "program": "dft", "energy_above_hull_meV_per_atom": 32, "band_gap_eV": 0.0, "band_gap_with_spin_orbit_eV": 0.0, "magnetic_order": "none"}, "notes_on_the_results": {"notes": ["When HSE06 is made self-consistent with spin–orbit coupling, there is still no gap.", "The remaining notes are on the crystal's structure and ground state.", "Started from a learned potential's guess instead, DFT relaxes the crystal into another form, with space group Pnma and 28.75 Å³ per atom, which is 31 meV per atom lower.", "The crystal lies 32 meV per atom above another structure of this formula, one built by analogy with a form of BaTeS₃, in space group Pnma."]}, "run_times": {"this_property": ["HSE06 single point with band energies (20 atoms, 20 k-points, bands at 8 k-points): 56 s on 32 vCPUs (Intel Xeon).", "r²SCAN+SOC single point with band energies (20 atoms, 48 k-points, with a search for the band edges over many further k-points): 41 s on 16 vCPUs (AMD EPYC).", "HSE06+SOC single point with band energies (20 atoms, 20 k-points, bands at 3 k-points): 10 min on 16 vCPUs (Intel Xeon).", "r²SCAN single point (20 atoms, 16 k-points): 24 s on 4 vCPUs (Intel Xeon).", "r²SCAN single point (20 atoms, 162 k-points): 48 s on 16 vCPUs (Intel Xeon).", "r²SCAN single point with band energies (20 atoms, 80 k-points, bands at 140 k-points): 70 s on 16 vCPUs (Intel Xeon).", "Together these used 4.0 vCPU-hours."]}}